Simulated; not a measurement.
{"property": "core-level binding energies and their shifts (XPS)", "surface": "bare α-Al₂O₃(1-102)", "species": "Hacac (acetylacetone (enol)), adsorbed whole. 2 of its O are each bonded to 1 Al of the surface. It donates 1 hydrogen bond.", "structure_from": "r²SCAN+rVV10 in our DFT code relaxed it, after a search with a learned potential. It's the lowest structure found in which the adsorbate stays whole, but the search also met a lower product of a reaction. In that functional it lies at -2.14 eV from the clean slab and the free adsorbate.", "series": ["Core levels after adsorption of Hacac on bare Al₂O₃, changing its form and face", "Core levels after adsorption of Hacac on α-Al₂O₃(1-102), changing how the surface is ended"], "slab": "The slab was cut from the bulk crystal, with 3 layers of five planes, of which the lowest is held. Its back is bare and relaxed. Here its cell has 92 O, 60 Al, 5 C and 8 H in all, on 1.22 nm², which makes 0.82 of the added species per nm².", "definition": "A binding energy is the energy that takes one electron out of that atom's core shell, with the other electrons relaxed and the nuclei held, as in the main line of an X-ray photoelectron spectrum (XPS). It counts from the clean face's vacuum level, with the substrate's own lines held where they are on the clean face, as spectra are aligned in practice. A measured spectrum counts from the sample's Fermi level, and so lies several eV lower, so it's the distances between the lines here, the substrate's included, that compare with one. A shift is this line less the other, so that a positive one is a higher binding energy. Its initial-state part is the change in the depth of the shell's Kohn–Sham level without a hole, and its final-state part is the rest, which is negative where the hole is better screened. Satellites, multiplets and vibrations are left out.", "method": "Plane-wave PAW DFT in VASP 6.6.1, in r²SCAN, HSE06 and PBEsol, all on that one structure, with a cutoff of 450 eV, real-space projectors, Gaussian smearing of 0.05 eV, the Γ point, and the Coulomb kernel cut off across the vacuum. The PAW files are O, Al_GW, C and H. Each energy is the difference of two self-consistent total energies, with and without the hole (ΔSCF). The hole is spherical and has no spin, and the rest of the core is frozen. The runs have no spin. The electron leaves the slab. Our own classical correction turns the thin slab, with a hole in every cell, into a thick solid with one hole. It treats the hole as a charge in a layered dielectric (after Komsa and Pasquarello, Phys. Rev. Lett. 110, 095505, 2013), whose permittivity is the slab's own answer to a field in r²SCAN. With a hole the bands' fillings are held, with few or no empty bands, so VASP's warnings of too few bands and of their order are expected. The energy is minimised until a step gains under 3 meV, or for at most 16 steps (twice, if those still gain over 30), in PBEsol from the ground state's orbitals, and then in each other functional from the last one's. That aims at the state which grows out of the ground state, though where the hole pulls an empty level down, electrons can drift into it. Charges are Bader's, from critic2, and count the hole's own. They're only a rough guide to a shift, since a hole makes its atom's basin swell, and the border between two atoms of one element moves easily. So a species' gain of Bader electrons overstates what the hole draws from the slab, most of all where its atom is bonded to the surface. A bond here is a distance within about 0.4 Å of the sum of two covalent radii.", "scale": "The calculation gives only differences, so each functional is made to match one measured line of each element, which no shift depends on: O 1s at 539.9 eV in H2O gas (as given by Ozaki et al., 2016); C 1s at 290.84 eV in CH4 gas (as given by Wang and Chong, 2025); Al 2p3/2 at 72.7 eV from the Fermi level in aluminium (as given by Preobrajenski et al., 2021), with HSE06 made to match r²SCAN on AlCl3 gas instead. ", "known_errors": "Our lab check was on OH, water and small molecules on oxides, half of them on TiO₂. r²SCAN missed 14 measured shifts between two lines of one element in one sample by 0.30 eV on average, or 11% of their mean size (HSE06 by 0.31 eV and PBEsol by 0.29 eV), and by 1.1 at most, and had the right sign in 14 of the 14 of 0.2 eV or more. It missed 4 distances between lines of unlike elements by 0.34 eV on average, or 0.16% (HSE06 by 0.26 eV and PBEsol by 0.53 eV), and by 0.5 at most. That met our own marks. The scale of Al is set in a metallic crystal, and carries over to other materials less well. On such scales r²SCAN's binding energies of gases were off from measurements by -0.1 to +0.1 eV for Sn, -1.2 to -0.3 eV for Ti, -1.1 to -0.3 eV for Cr, +0.3 to +0.4 eV for Fe and +0.2 to +0.9 eV for Co (at most 0.3%), and no other element was tested. A distance between such a line and another element's has that error too, and shifts between like compounds should be surer. On the molecules by which we chose the PAW files, r²SCAN's shifts differed on average from those of all-electron PySCF, whose whole core relaxes, by 0.03 eV for O (2%; 8 molecules; 0.05 eV in the final-state part alone), 0.05 eV for C (1%; 10 molecules; 0.03 eV in the final-state part alone) and 0.15 eV for Al (6%; 6 molecules; 0.09 eV in the final-state part alone). In tests on a few insulators and semiconductors, a line moved by 0.03 eV on average and 0.16 at most with the holes twice as far apart, at the same coverage (21 holes, in PBEsol); by 0.03 eV on average and 0.10 at most with a thicker slab (9 holes, in PBEsol); by 0.01 eV on average and 0.08 at most with a finer k-mesh (15 holes, in PBEsol); by 0.03 eV on average and 0.13 at most with a cutoff of 600 eV and exact projectors (9 holes, in r²SCAN). Between our thin slabs of one compound, the distance of the substrate's own lines from each other varies by up to about 0.4 eV (0.7 in SrTiO₃). No shift of a surface species from a free molecule was checked against measurements, and such a one also has the error of the face's vacuum level. The lines are for this coverage, and include the field of the species in the other cells. In three PBEsol tests outside metals, a quarter of the coverage moved a line by 0.14 to 0.37 eV, or 14 to 27% of the species' change to the vacuum level. A line also depends on its structure: bonds 0.02 Å shorter moved one molecule's Hf 4f by 0.22 eV.", "substrate": {"about": "Its own lines are of a hole on one atom near the clean slab's middle, which is only 4 Å under its outermost atoms, moved by their initial-state shifts to the mean of that element's atoms there.", "binding_energy_eV": {"Al 2p3/2": {"r²SCAN": 79.17, "HSE06": 79.05, "PBEsol": 78.95}, "O 1s": {"r²SCAN": 536.02, "HSE06": 535.91, "PBEsol": 536.13}}, "standard_deviation_of_those_atoms'_levels_in_r²SCAN_eV": {"Al": 0.0, "O": 0.06}, "electronic_permittivity_in_the_slab's_middle_in_r²SCAN": 3.1, "change_of_the_vacuum_level_from_the_clean_face's_in_r²SCAN_eV": -1.28}, "lines": [{"line": "O 1s", "atom": "O1", "which_is": "O in Hacac, bonded to C, and to Al of the surface", "atoms_like_it_with_itself": 1, "bond_lengths_ang": {"C": [1.26], "surface Al": [1.9]}, "hydrogen_bonds": ["accepted from O, 1.68 Å from the H"], "height_over_the_clean_face's_outermost_heavy_atom_ang": 1.5, "binding_energy_eV": {"r²SCAN": 538.28, "HSE06": 538.29, "PBEsol": 538.28}, "shifts": [{"from": "the substrate's own line", "eV": {"r²SCAN": 2.26, "HSE06": 2.38, "PBEsol": 2.15}, "initial-state_part_in_r²SCAN_eV": 2.22, "final-state_part_in_r²SCAN_eV": 0.04}, {"from": "free Hacac's O bonded to C", "eV": {"r²SCAN": 1.07, "HSE06": 1.1, "PBEsol": 0.95}, "initial-state_part_in_r²SCAN_eV": 2.04, "final-state_part_in_r²SCAN_eV": -0.97}], "in_r²SCAN": {"bader_charge_without_and_with_the_hole_e": [-1.3, -0.79], "species'_gain_of_bader_electrons_with_the_hole": 0.2, "correction_for_the_hole's_images_already_included_eV": 2.89}}, {"line": "C 1s", "atom": "C2", "which_is": "C in Hacac, bonded to O and 2 C", "atoms_like_it_with_itself": 2, "bond_lengths_ang": {"O": [1.36], "C": [1.36, 1.47]}, "height_over_the_clean_face's_outermost_heavy_atom_ang": 2.5, "rerun": "So r²SCAN and HSE06 were run again from r²SCAN's own ground state, which stops sooner, with less of that transfer, and those are the values here. Where a transfer is real, the first value may be the better one. PBEsol's correction for the images takes the new dipole too. At first r²SCAN gave 292.71 eV.", "doubt": "Its energy was slow to settle, probably as electrons drifted into a level that the hole pulls down. So every functional's value may include some or all of that transfer, and a measured line may be split, or lie higher. ", "binding_energy_eV": {"r²SCAN": 293.22, "PBEsol": 293.09}, "shifts": [{"from": "free Hacac's C bonded to O and 2 C (the mean of 2 such atoms, at 292.87 eV in r²SCAN)", "eV": {"r²SCAN": 0.36, "PBEsol": 0.23}, "initial-state_part_in_r²SCAN_eV": 1.81, "final-state_part_in_r²SCAN_eV": -1.45}], "in_r²SCAN": {"bader_charge_without_and_with_the_hole_e": [0.4, -0.53], "species'_gain_of_bader_electrons_with_the_hole": 0.34, "range_of_the_like_atoms'_initial-state_shifts_from_this_one_eV": [0.0, 0.25], "correction_for_the_hole's_images_already_included_eV": 2.92}}, {"line": "O 1s", "atom": "O3", "which_is": "O in Hacac, bonded to H and C, and to Al of the surface", "atoms_like_it_with_itself": 1, "bond_lengths_ang": {"H": [1.0], "C": [1.36], "surface Al": [2.08]}, "hydrogen_bonds": ["donated to O, 2.23 Å from the H", "donated to O, 1.68 Å from the H"], "height_over_the_clean_face's_outermost_heavy_atom_ang": 1.6, "binding_energy_eV": {"r²SCAN": 539.96, "HSE06": 539.98, "PBEsol": 539.87}, "shifts": [{"from": "the substrate's own line", "eV": {"r²SCAN": 3.95, "HSE06": 4.07, "PBEsol": 3.74}, "initial-state_part_in_r²SCAN_eV": 3.52, "final-state_part_in_r²SCAN_eV": 0.43}, {"from": "free Hacac's O bonded to H and C", "eV": {"r²SCAN": 1.27, "HSE06": 1.31, "PBEsol": 1.15}, "initial-state_part_in_r²SCAN_eV": 2.28, "final-state_part_in_r²SCAN_eV": -1.01}], "in_r²SCAN": {"bader_charge_without_and_with_the_hole_e": [-1.31, -0.81], "species'_gain_of_bader_electrons_with_the_hole": 0.18, "correction_for_the_hole's_images_already_included_eV": 2.9}}, {"line": "C 1s", "atom": "C4", "which_is": "C in Hacac, bonded to 3 H and C", "atoms_like_it_with_itself": 2, "bond_lengths_ang": {"H": [1.09, 1.09, 1.09], "C": [1.47]}, "height_over_the_clean_face's_outermost_heavy_atom_ang": 3.0, "binding_energy_eV": {"r²SCAN": 291.36, "HSE06": 291.41, "PBEsol": 291.26}, "shifts": [{"from": "free Hacac's C bonded to 3 H and C (the one at 291.21 eV in r²SCAN, 1.49 Å from its heavy neighbour)", "eV": {"HSE06": 0.17, "PBEsol": 0.06}, "initial-state_part_in_r²SCAN_eV": 1.07, "final-state_part_in_r²SCAN_eV": -0.92}], "in_r²SCAN": {"bader_charge_without_and_with_the_hole_e": [0.01, -1.15], "species'_gain_of_bader_electrons_with_the_hole": 0.13, "range_of_the_like_atoms'_initial-state_shifts_from_this_one_eV": [0.0, 0.1], "correction_for_the_hole's_images_already_included_eV": 3.08}}, {"line": "C 1s", "atom": "C5", "which_is": "C in Hacac, bonded to H and 2 C", "atoms_like_it_with_itself": 1, "bond_lengths_ang": {"H": [1.08], "C": [1.36, 1.43]}, "height_over_the_clean_face's_outermost_heavy_atom_ang": 2.8, "binding_energy_eV": {"r²SCAN": 290.86, "HSE06": 290.93, "PBEsol": 290.85}, "shifts": [{"from": "free Hacac's C bonded to H and 2 C", "eV": {"r²SCAN": 0.72, "HSE06": 0.77, "PBEsol": 0.61}, "initial-state_part_in_r²SCAN_eV": 1.72, "final-state_part_in_r²SCAN_eV": -1.0}], "in_r²SCAN": {"bader_charge_without_and_with_the_hole_e": [0.18, -1.27], "species'_gain_of_bader_electrons_with_the_hole": 0.19, "correction_for_the_hole's_images_already_included_eV": 3.0}}, {"line": "Al 2p3/2", "atom": "Al6", "which_is": "surface Al bonded to 5 O, and to O of the species", "atoms_like_it_with_itself": 2, "bond_lengths_ang": {"O": [1.78, 1.86, 1.93, 1.98, 2.05], "species O": [1.9]}, "height_over_the_clean_face's_outermost_heavy_atom_ang": -0.3, "binding_energy_eV": {"r²SCAN": 79.32, "HSE06": 79.24, "PBEsol": 79.1}, "shifts": [{"from": "the substrate's own line", "eV": {"HSE06": 0.19, "PBEsol": 0.16}, "initial-state_part_in_r²SCAN_eV": 0.0}], "in_r²SCAN": {"bader_charge_without_and_with_the_hole_e": [2.52, 2.98], "range_of_the_like_atoms'_initial-state_shifts_from_this_one_eV": [0.0, 0.1], "correction_for_the_hole's_images_already_included_eV": 2.67}}], "agreement_of_the_functionals": {"shifts_whose_sign_they_agree_on": 7, "shifts_whose_sign_they_disagree_on": 0, "other_shifts_within_0.1_eV_of_zero_in_one_or_more": 1, "their_mean_span": "0.16 eV, or 13% of the shifts' mean size"}, "clean_face's_top_atoms'_binding_energies_in_r²SCAN_eV": ["O bonded to 3 Al, 0.0 Å deep: 535.25", "Al bonded to 5 O, 0.4 Å deep: 79.54", "O bonded to 4 Al, 0.9 Å deep: 536.36", "Al bonded to 6 O, 1.7 Å deep: 79.37", "O bonded to 4 Al, 2.1 Å deep: 536.14"], "structure": {"about": "In Å, with z along the outward normal. The atoms with lines are numbered, and the rest of the species and the slab's nearest atoms follow.", "cell_ang": [[10.798, 0.0, 0.0], [0.674, 11.272, 0.0], [0.0, 0.0, 23.0]], "atoms": ["O1 0.00 0.00 0.00", "C2 -2.52 -0.58 0.99", "O3 -2.04 -1.49 0.11", "C4 -3.87 -0.92 1.48", "C5 -1.82 0.53 1.33", "Al6 0.66 -0.33 -1.75", "C 0.06 2.20 0.91", "C -0.59 0.87 0.69", "H -0.67 3.01 0.82", "H 0.90 2.31 0.23", "H 0.46 2.23 1.93", "H -2.28 1.24 2.01", "H -3.87 -1.93 1.91", "H -4.22 -0.20 2.20", "H -4.54 -0.95 0.61", "H -1.07 -1.30 -0.06", "O 2.43 -0.28 -1.50", "O 0.42 -2.16 -1.48", "O 0.42 1.46 -2.43", "O 1.00 -0.98 -3.59", "O -1.26 -0.58 -2.43", "Al -2.86 -1.39 -1.80", "O -3.77 0.13 -1.49", "O 2.86 2.37 -1.49", "Al -0.51 -2.20 -3.17", "O -4.26 -2.54 -1.48", "Al 2.79 -1.12 -3.18", "Al -0.45 3.15 -1.94", "O -1.80 1.98 -1.49", "Al -1.35 1.10 -3.19", "O -1.33 4.63 -1.49", "O -2.00 -3.08 -2.41", "O 1.19 3.94 -2.42", "Al 1.91 2.27 -3.19", "O 3.02 0.84 -3.64", "Al 3.74 0.89 -1.92", "Al 1.30 -3.63 -1.91", "Al -5.97 -2.62 -1.92", "O 2.94 -2.83 -2.42", "O -6.18 -0.82 -2.43"]}, "run_times": ["the ground state of a slab in VASP, in PBEsol and then r²SCAN and then HSE06, with its answer to a field (165 atoms): 1,377 s on 16 vCPUs (AMD EPYC).", "a core hole of a slab in VASP, in PBEsol and then r²SCAN and then HSE06, 6 runs (165 atoms): 920 to 1,481 s each on 16 vCPUs (AMD EPYC, Intel Xeon).", "a core hole of a slab in VASP, in r²SCAN and then HSE06 (165 atoms): 1,785 s on 16 vCPUs (Intel Xeon)."]}